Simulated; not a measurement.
{"formula": "CaV2O6", "space_group": "C2/m", "property": "an insulator's quasiparticle gap, as photoemission measures it", "method": {"name": "G₀W₀, starting from the crystal as relaxed in r²SCAN", "program": "dft", "settings": {"start": "PBE"}, "as_run": ["G₀W₀ from PBE, by the DFT code, on the structure that r²SCAN relaxed in the DFT code, with the screening's full dependence on frequency and without spin–orbit coupling or phonons."], "by_quantity": ["band gap, least direct gap: G₀W₀ from PBE"], "in_general": "One step of many-body perturbation theory corrects a starting functional's band edges for screened exchange and correlation. Excitons, phonons and spin–orbit coupling, which usually lower absorption edges, are left out. Started from r²SCAN it averaged 0.1 eV above 24 simple solids' measured gaps, and started from HSE06 0.3, scattering by 0.2. Those tests extrapolated the basis, where this calculation takes the DFT code's correction for it, and their errors needn't hold where compact d or f levels form a band edge. The DFT code calculates the quasiparticle levels. Our own scripts extrapolate them in k-points, apply the DFT code's correction for the incomplete basis, interpolate the corrections onto the crystal's denser bands, and for heavy atoms may estimate spin–orbit coupling from its effect in r²SCAN.", "caveats": ["One step of GW depends on its start. From PBE it usually leaves gaps too narrow, most with shallow filled d levels, or where it more than doubles PBE's gap."]}, "notes": ["G₀W₀ from PBE, by the DFT code, on the structure that r²SCAN relaxed in the DFT code, with the screening's full dependence on frequency and without spin–orbit coupling or phonons."], "caution": "Some of these results are doubtful; see the notes after them.", "structure": {"cell": {"a": 10.114, "b": 3.636, "c": 7.131, "beta": 103.5}, "sites": [["Ca", "2a", 0, 0, 0], ["V", "4i", 0.2362, 0, 0.6712], ["O", "4i", 0.0902, 0, 0.7284], ["O", "4i", 0.246, 0, 0.3964], ["O", "4i", 0.3601, 0, 0.874]], "relaxed_in": "r²SCAN", "starting_structure": "a calculated one from the Materials Project"}, "values": {"band_gap_by_G₀W₀_from_PBE_in_eV": 4.9, "least_direct_gap_by_G₀W₀_from_PBE_in_eV": 4.94, "excess_of_the_least_direct_gap_over_the_band_gap_by_G₀W₀_from_PBE_in_eV": 0.04}, "notes_on_the_results": {"notes": ["Band gap by G₀W₀: 4.90 eV, indirect, from the zone-boundary point k = (1, 0, 0) to the zone-boundary point k = (0.5, 0.5, 0). The least direct gap is 4.94 eV, at the zone-boundary point k = (1, 0, 0). Other k-points, in another valley or along a flat band, lie so near an edge in energy that whether the gap is direct is too close to tell. Taken at face value, the valence band is about as high at a point near k = (0.25, 0.3, −0.33) as at the zone-boundary point k = (1, 0, 0), and the conduction band is 0.02 eV higher at a point near k = (0.87, 0.45, −0.17) than at the zone-boundary point k = (0.5, 0.5, 0). Here k is in the reciprocal axes of the conventional cell.", "In PBE, G₀W₀'s two edge states lie 2.87 eV apart. With bare exact exchange in place of PBE's exchange and correlation they would lie 16.2 eV apart, so screening takes back 11.3 eV. The quasiparticles' weights Z are 0.72 at the top and 0.72 at the bottom.", "Convergence: 48 k-points, with the screening and the empty bands cut off at 100 eV, give an unconverged 5.21 eV between the final edge states. Extrapolating the mesh, from 24 and 48 points, changes that by 0.00 eV. The DFT code's own correction for the incomplete basis, taken from two further runs on that finer mesh, one without it and one with it and with the program's own choice of bands and screening cutoff, changes those states' separation by −0.31 eV. The numerical error is about ±0.25 eV, mostly from the basis. That error's share from the basis isn't measured for this crystal, but is taken as 40% of the correction, and at least 0.25 eV.", "The compact d levels of V converge very slowly with the basis in GW, so where they form a band edge, the gap rests on the DFT code's correction for that basis, and may be off by a few tenths of an eV. But its accuracy isn't established for V, where the error may be larger."], "on_the_method": {"caveats": ["The compact d levels of V converge very slowly with the basis in GW, so where they form a band edge, the gap rests on the DFT code's correction for that basis, and may be off by a few tenths of an eV. But its accuracy isn't established for V, where the error may be larger.", "The numerical error is about ±0.25 eV, mostly from the basis. That error's share from the basis isn't measured for this crystal, but is taken as 40% of the correction, and at least 0.25 eV."], "uncertainty_of_the_calculation": {"band gap": "0.25 eV"}}}, "run_times": {"this_calculation": ["G₀W₀@PBE quasiparticle energies with their ground state, 2 runs (9 atoms, 326 bands, 100 eV screening cutoff): 3.0 min (24 k-points) and 9.6 min (48 k-points) on 4 vCPUs (Intel Xeon).", "G₀W₀@PBE quasiparticle energies without the basis correction, with their ground state (9 atoms, 48 k-points, 326 bands, 100 eV screening cutoff): 2.2 min on 4 vCPUs (Intel Xeon).", "G₀W₀@PBE quasiparticle energies with the basis correction, with their ground state (9 atoms, 48 k-points, 230 bands, 101 eV screening cutoff): 56 s on 4 vCPUs (Intel Xeon).", "r²SCAN single point with band energies (9 atoms, 100 k-points, bands at 15 k-points): 11 s on 4 vCPUs (Intel Xeon).", "Together these used 63 vCPU-minutes."]}}